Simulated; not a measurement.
{"formula": "Mg6AgGa2", "space_group": "C2/m", "property": "relaxed structure and formation energy", "method": {"name": "r²SCAN", "program": "dft", "known_error": "On alloys and other crystals with few anions or none in our tests, it missed measured formation enthalpies by 0.05 eV per atom and volumes by 1.5% on average. Its competing phases and elements may have used any of our builds. Put on one zero, their energies agreed within 0.13 meV per atom in nine of ten, but about one magnetic run in fifty ended in another state."}, "notes": ["DFT took every step of the relaxation. No distortion of lower symmetry was looked for, except any that an order of spins or orbitals brings, so the crystal may be unstable against one.", "The hull is built from a list of measured and predicted phases of these elements, in the same method. Most of those were relaxed by a learned potential and then loosely by DFT, which in a few left the potential's cell as it was.", "In our tests the cohesive energies of 22 transition metals missed by 0.4 eV per atom on average, and a compound carries its elements' errors in proportion.", "The states at the Fermi level are averaged over about 0.1 eV.", "A label such as Mg1 counts that element's sites, in the structure's order.", "The formation energy is relative to hcp Mg, fcc Ag and α-Ga.", "Our list of phases has no other structure of this formula, so none was compared."], "values": {"formation_energy_eV_per_atom": -0.078, "energy_above_hull_meV_per_atom": 79, "cohesive_energy_eV_per_atom": 2.17, "band_gap_eV": 0.0, "states_at_fermi_level_per_eV_per_atom": 0.31, "unenhanced_sommerfeld_coefficient_mJ_per_K2_per_mol_of_atoms": 0.74, "density_g_per_cm3": 3.71, "volume_Å3_per_atom": 19.57, "magnetic_order": "none", "dimensions_of_bonding": 3, "is_polar": false, "nearest_neighbours_Å": {"Mg–Ag": 2.79, "Mg–Ga": 2.84}, "neighbours": {"Mg1": "1 Ag at 2.79 Å, 3 Ga at 2.86 Å and 10 Mg at 3.00 to 3.48 Å", "Mg2": "4 Ga (1 at 2.84, 1 at 3.34 and 2 at 3.37 Å) and 10 Mg at 2.91 to 3.48 Å", "Mg3": "3 Ag (1 at 2.89 and 2 at 2.91 Å), 4 Ga (1 at 2.93, 1 at 2.99 and 2 at 3.02 Å) and 7 Mg at 3.09 to 3.37 Å", "Ag": "8 Mg (2 at 2.79, 2 at 2.89 and 4 at 2.91 Å) [cube]", "Ga": "11 Mg at 2.84 to 3.37 Å"}, "shortest_distances_of_other_pairs_Å": {"Ag–Ga": 3.44}, "lowest_mixture_of_other_formulas": [{"formula": "Mg5Ga2", "space_group": "Ibam", "share_of_atoms": 0.778, "formation_energy_eV_per_atom": -0.142, "structure_is_from": "the Materials Project"}, {"formula": "MgAg", "space_group": "Pm-3m", "share_of_atoms": 0.222, "formation_energy_eV_per_atom": -0.211, "structure_is_from": "the Materials Project"}], "energy_above_that_mixture_meV_per_atom": 79}, "structure": {"cell": {"a": 8.265, "b": 4.811, "c": 8.859, "beta": 89.82}, "sites": [["Mg", "4i", 0.0008, 0, 0.6845], ["Mg", "4i", 0.3332, 0, 0.4474], ["Mg", "4i", 0.3329, 0, 0.0988], ["Ag", "2a", 0, 0, 0], ["Ga", "4i", 0.335, 0, 0.7679]], "relaxed_in": "r²SCAN", "before_relaxation": {"source": "a calculated one from the Alexandria database", "space_group": "C2/m", "cell": {"a": 8.825, "b": 4.658, "c": 8.905, "beta": 97.4}, "sites": [["Mg", "4i", 0.0018, 0, 0.6827], ["Mg", "4i", 0.3334, 0, 0.4454], ["Mg", "4i", 0.3366, 0, 0.0988], ["Ag", "2a", 0, 0, 0], ["Ga", "4i", 0.3299, 0, 0.768]]}}, "notes_on_the_results": {"notes": ["The crystal's structure is within 0.1 Å of space group P-3m1.", "No moments survive from a start with parallel spins."]}, "run_times": {"relaxation_and_ground_state": ["The learned potential PET-MAD, first guess at the structure, which DFT may not use (9 atoms): 12 s on 4 vCPUs (AMD EPYC).", "r²SCAN single point, 6 runs (9 atoms): from 7 s (48 k-points, spin-polarised) to 33 s (180 k-points, spin-polarised, light settings) on 4 vCPUs, summing to 87 s.", "r²SCAN single point, 2 runs (9 atoms): 13 s (540 k-points) and 15 s (576 k-points) on 16 vCPUs (Intel Xeon).", "r²SCAN relaxation, 5 runs (9 atoms): from 14 s (240 k-points, 8 steps) to 26 s (540 k-points, 10 steps) on 16 vCPUs (Intel Xeon), summing to 98 s.", "r²SCAN relaxation (9 atoms, 80 k-points, 4 steps): 6 s on 4 vCPUs (AMD EPYC).", "r²SCAN single point with band energies (9 atoms, 256 k-points, bands at 341 k-points): 21 s on 16 vCPUs (Intel Xeon).", "Together these used 46 vCPU-minutes."]}}